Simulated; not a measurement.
{"formula": "CaNb2O6", "space_group": "Pbcn", "property": "formation and cohesive energy", "units": {"formation energy": "eV per atom", "cohesive energy": "eV per atom"}, "notes": ["The measured volume is a single paper's, mostly at room temperature, and other papers' can differ from it by 1 or 2%.", "These energies are for 0 K, without zero-point motion, and without spin–orbit coupling unless their method names it.", "The starting structure is a measured one from the Crystallography Open Database, with 36 atoms in the primitive cell.", "A method without structure_from relaxed the crystal itself. Its time sums all of its runs on this crystal, with any search of magnetic orders. A method with structure_from starts from that ground state, whose runs its time leaves out, and so does one with relaxed_again_from, which then relaxes the crystal by its own method. Runs on elements and free atoms, which many crystals share, are mostly left out too. Machines differ, so like runs' times can differ severalfold. K-points are counted before symmetry."], "calculated": {"learned potentials": [{"method": "MACE-MPA-0 (a learned potential that was trained on PBE), at its own relaxed structure and not DFT's", "program": "UPET 0.3.1; MACE 0.3.16; ASE 3.30", "values": {"formation energy": -2.718}, "vCPU_hours": 0.82, "longest_run": "The learned potentials MACE-MPA-0, PET-MAD, PET-OMat and PET-OMATPES, relaxation in each (88 atoms): 2.0 min on 4 vCPUs (AMD EPYC)", "time_is_shared_with": ["PET-MAD", "PET-OMATPES", "PET-OMat"]}, {"method": "PET-MAD (a learned potential that was trained on r²SCAN), at its own relaxed structure and not DFT's", "program": "UPET 0.3.1; MACE 0.3.16; ASE 3.30", "values": {"formation energy": -3.127}, "vCPU_hours": 0.82, "longest_run": "The learned potentials MACE-MPA-0, PET-MAD, PET-OMat and PET-OMATPES, relaxation in each (88 atoms): 2.0 min on 4 vCPUs (AMD EPYC)", "time_is_shared_with": ["PET-OMATPES", "PET-OMat", "MACE-MPA-0"]}, {"method": "PET-OMat (a learned potential that was trained on PBE), at its own relaxed structure and not DFT's", "program": "UPET 0.3.1; MACE 0.3.16; ASE 3.30", "values": {"formation energy": -2.769}, "vCPU_hours": 0.82, "longest_run": "The learned potentials MACE-MPA-0, PET-MAD, PET-OMat and PET-OMATPES, relaxation in each (88 atoms): 2.0 min on 4 vCPUs (AMD EPYC)", "time_is_shared_with": ["PET-MAD", "PET-OMATPES", "MACE-MPA-0"]}, {"method": "PET-OMATPES (a learned potential that was trained on r²SCAN), at its own relaxed structure and not DFT's", "program": "UPET 0.3.1; MACE 0.3.16; ASE 3.30", "values": {"formation energy": -2.975}, "vCPU_hours": 0.82, "longest_run": "The learned potentials MACE-MPA-0, PET-MAD, PET-OMat and PET-OMATPES, relaxation in each (88 atoms): 2.0 min on 4 vCPUs (AMD EPYC)", "time_is_shared_with": ["PET-MAD", "PET-OMat", "MACE-MPA-0"]}], "the local density approximation": [{"method": "LDA", "program": "our DFT code", "notes": ["Its PAW files were made for PBE, and in tests two programs' LDA formation energies typically differed by 0.01 eV per atom, and by 0.02 in oxides."], "values": {"formation energy": -3.203}, "vCPU_hours": 0.37, "longest_run": "Our DFT code, LDA single point (36 atoms, 24 k-points, spin-polarised): 82 s on 4 vCPUs (AMD EPYC)"}], "GGAs": [{"method": "BLYP", "program": "our DFT code", "values": {"formation energy": -3.042}, "vCPU_hours": 0.62, "longest_run": "Our DFT code, BLYP relaxation (36 atoms, 24 k-points, 13 steps): 89 s on 16 vCPUs (AMD EPYC)"}, {"method": "PBE", "program": "VASP 6.6.1", "values": {"formation energy": -2.874}}, {"method": "PBE", "program": "our DFT code", "values": {"formation energy": -2.87}, "vCPU_hours": 0.33, "longest_run": "Our DFT code, PBE relaxation (36 atoms, 24 k-points, 10 steps): 50 s on 16 vCPUs (Intel Xeon)"}, {"method": "PBEsol", "program": "our DFT code", "values": {"formation energy": -2.929}, "vCPU_hours": 0.28, "longest_run": "Our DFT code, PBEsol single point (36 atoms, 24 k-points, spin-polarised): 68 s on 4 vCPUs (AMD EPYC)"}, {"method": "PBEsol", "program": "VASP 6.6.1", "values": {"formation energy": -2.937}}, {"method": "revPBE", "program": "our DFT code", "values": {"formation energy": -2.721}, "vCPU_hours": 0.62, "longest_run": "Our DFT code, revPBE single point (36 atoms, 24 k-points, spin-polarised): 90 s on 4 vCPUs (AMD EPYC)"}, {"method": "RPBE", "program": "our DFT code", "values": {"formation energy": -2.715}, "vCPU_hours": 0.61, "longest_run": "Our DFT code, RPBE single point (36 atoms, 24 k-points, spin-polarised): 81 s on 4 vCPUs (AMD EPYC)"}], "GGAs with dispersion forces": [{"method": "BEEF-vdW", "program": "VASP 6.6.1", "values": {"formation energy": -2.901}}, {"method": "optB86b-vdW", "program": "VASP 6.6.1", "values": {"formation energy": -3.057}}, {"method": "optB88-vdW", "program": "VASP 6.6.1", "values": {"formation energy": -3.158}}, {"method": "PBE+D3", "program": "our DFT code", "values": {"formation energy": -2.898}, "vCPU_hours": 0.24, "longest_run": "Our DFT code, PBE+D3 relaxation (36 atoms, 24 k-points, 9 steps): 30 s on 16 vCPUs (AMD EPYC)"}, {"method": "rev-vdW-DF2", "program": "VASP 6.6.1", "values": {"formation energy": -3.045}}, {"method": "revPBE+D3", "program": "our DFT code", "values": {"formation energy": -2.782}, "vCPU_hours": 0.48, "longest_run": "Our DFT code, revPBE+D3 single point (36 atoms, 24 k-points, spin-polarised): 94 s on 4 vCPUs (AMD EPYC)"}, {"method": "rVV10", "program": "VASP 6.6.1", "values": {"formation energy": -3.093}}, {"method": "vdW-DF-cx", "program": "VASP 6.6.1", "values": {"formation energy": -2.985}}, {"method": "vdW-DF2", "program": "VASP 6.6.1", "values": {"formation energy": -3.254}}, {"method": "vdW-DF3-opt2", "program": "VASP 6.6.1", "values": {"formation energy": -3.081}}, {"method": "BEEF-vdW, with its ensemble's spread", "program": "VASP 6.6.1", "relaxed_again_from": "r²SCAN", "uncertainty_of_the_calculation": {"formation energy": 0.27}, "values": {"formation energy": -2.901}}], "meta-GGAs": [{"method": "LAK", "program": "VASP 6.6.1", "values": {"formation energy": -3.199}}, {"method": "MS2", "program": "VASP 6.6.1", "values": {"formation energy": -2.944}}, {"method": "revTPSS", "program": "VASP 6.6.1", "notes": ["In our tests this functional took one or more elements, which it isn't run on, to energies that seem too low by over 0.1 eV per atom. A compound could do the same."], "values": {"formation energy": -2.853}}, {"method": "r²SCAN", "program": "our DFT code", "values": {"formation energy": -3.127, "cohesive energy": 6.68}, "vCPU_hours": 0.56, "longest_run": "Our DFT code, r²SCAN relaxation (36 atoms, 24 k-points, 8 steps): 72 s on 16 vCPUs (Intel Xeon)"}, {"method": "r²SCAN", "program": "VASP 6.6.1", "values": {"formation energy": -3.138, "cohesive energy": 6.66}}, {"method": "r²SCAN", "program": "ABINIT 10.8.3", "notes": ["With this program's PAW files, the formation energies of some oxides, nitrides and fluorides lay 0.04 to 0.07 eV per atom from another program's in tests."], "values": {"formation energy": -3.131}}, {"method": "r²SCAN+D3", "program": "our DFT code", "values": {"formation energy": -3.144}, "vCPU_hours": 0.73, "longest_run": "Our DFT code, r²SCAN+D3 relaxation (36 atoms, 24 k-points, 8 steps): 92 s on 16 vCPUs (Intel Xeon)"}, {"method": "r²SCAN+D4", "program": "our DFT code", "values": {"formation energy": -3.171}, "vCPU_hours": 0.69, "longest_run": "Our DFT code, r²SCAN+D4 relaxation (36 atoms, 24 k-points, 7 steps): 73 s on 16 vCPUs (AMD EPYC)"}, {"method": "r²SCAN+rVV10", "program": "our DFT code", "values": {"formation energy": -3.172, "cohesive energy": 6.82}, "vCPU_hours": 0.77, "longest_run": "Our DFT code, r²SCAN+rVV10 single point (36 atoms, 24 k-points, spin-polarised): 59 s on 16 vCPUs (AMD EPYC)"}, {"method": "SCAN", "program": "VASP 6.6.1", "values": {"formation energy": -3.154}}], "hybrid functionals": [{"method": "B3LYP", "program": "our DFT code", "values": {"formation energy": -3.173}, "vCPU_hours": 2.9, "longest_run": "Our DFT code, B3LYP relaxation (36 atoms, 9 k-points, 8 steps): 5.2 min on 16 vCPUs (Intel Xeon)"}, {"method": "HSE06", "program": "our DFT code", "values": {"formation energy": -2.966}, "vCPU_hours": 5.1, "longest_run": "Our DFT code, HSE06 relaxation (36 atoms, 9 k-points, 10 steps): 12 min on 16 vCPUs (AMD EPYC)"}, {"method": "HSE06", "program": "VASP 6.6.1", "values": {"formation energy": -2.972}}, {"method": "HSE06+D3", "program": "our DFT code", "values": {"formation energy": -2.966}, "vCPU_hours": 3.2, "longest_run": "Our DFT code, HSE06+D3 relaxation (36 atoms, 8 k-points, 6 steps): 7.4 min on 16 vCPUs (AMD EPYC)"}, {"method": "HSEsol", "program": "our DFT code", "values": {"formation energy": -3.034}, "vCPU_hours": 3.7, "longest_run": "Our DFT code, HSEsol relaxation (36 atoms, 9 k-points, 7 steps): 9.2 min on 16 vCPUs (AMD EPYC)"}, {"method": "PBE0", "program": "our DFT code", "values": {"formation energy": -2.99}, "vCPU_hours": 4.4, "longest_run": "Our DFT code, PBE0 relaxation (36 atoms, 9 k-points, 10 steps): 13 min on 16 vCPUs (AMD EPYC)"}, {"method": "r²SCAN0", "program": "our DFT code", "values": {"formation energy": -3.164}, "vCPU_hours": 3.0, "longest_run": "Our DFT code, r²SCAN0 relaxation (36 atoms, 9 k-points, 5 steps): 6.7 min on 16 vCPUs (AMD EPYC)"}, {"method": "r²SCANh", "program": "our DFT code", "values": {"formation energy": -3.141}, "vCPU_hours": 2.1, "longest_run": "Our DFT code, r²SCANh relaxation (36 atoms, 9 k-points, 4 steps): 4.8 min on 16 vCPUs (AMD EPYC)"}], "quantum Monte Carlo and coupled clusters": [{"method": "diffusion Monte Carlo", "program": "QMCPACK 4.4.0; Quantum ESPRESSO 7.5", "structure_from": "r²SCAN", "uncertainty_of_the_calculation": {"cohesive energy": 0.08}, "notes": ["In our tests, compounds of Nb, Mo, Rh, Pd, W and Pt were bound too weakly, by up to 1.5 eV for each such atom, so the cohesive energy of CaNb₂O₆ may be up to 0.33 eV per atom too low, beyond its error."], "values": {"cohesive energy": 6.65}}]}, "without_a_value": [{"methods": ["AM05 in VASP"], "why": "It ran, and gave no value of this that we count. Its report says: Elemental O couldn't be calculated in AM05, so there is no formation energy."}, {"methods": ["r²SCAN-L in VASP"], "why": "Our set-up doesn't run it."}, {"methods": ["OFR2 in VASP"], "why": "Our set-up doesn't run it."}, {"methods": ["AFQMC on cohesion, on r²SCAN in our DFT code"], "why": "Our set-up doesn't run it: Its cell has over 96 electrons to be walked, which is too many for the memory that a run is given here, in the larger basis that a cohesive energy needs."}, {"methods": ["the RPA on formation and cohesion, on r²SCAN in our DFT code"], "why": "Our set-up doesn't run it: For the cell of this crystal, with 36 atoms in 453 Å³, one of the RPA's runs could outlast the 20 hours on 32 vCPUs that a run is given here. The time also goes by a cell's electrons and its symmetry."}]}